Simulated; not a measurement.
{"formula": "NiAgSb6", "space_group": "C2/m", "property": "relaxed structure and formation energy", "method": {"name": "r²SCAN+rVV10", "program": "dft"}, "notes": ["A learned potential took the relaxation's first steps, and DFT finished it. No distortion of lower symmetry was looked for, except any that an order of spins or orbitals brings, so the crystal may be unstable against one.", "The values with spin–orbit coupling rest on a further run, with no atom moved. All the others leave it out.", "The hull is built from a list of measured and predicted phases of these elements, in the same method. Most of those were relaxed by a learned potential and then loosely by DFT, which in a few left the potential's cell as it was.", "In our tests the cohesive energies of 22 transition metals missed by 0.4 eV per atom on average, and a compound carries its elements' errors in proportion.", "The states at the Fermi level are averaged over about 0.1 eV.", "A label such as Sb1 counts that element's sites, in the structure's order.", "The formation energy is relative to ferromagnetic fcc Ni, fcc Ag and rhombohedral Sb.", "Our list of phases has no other structure of this formula, so none was compared."], "values": {"formation_energy_eV_per_atom": 0.011, "energy_above_hull_meV_per_atom": 89, "cohesive_energy_eV_per_atom": 3.1, "band_gap_eV": 0.0, "states_at_fermi_level_per_eV_per_atom": 0.48, "unenhanced_sommerfeld_coefficient_mJ_per_K2_per_mol_of_atoms": 1.14, "density_g_per_cm3": 7.06, "volume_Å3_per_atom": 26.39, "magnetic_order": "none", "formation_energy_with_spin_orbit_eV_per_atom": 0.013, "band_gap_with_spin_orbit_eV": 0.0, "states_at_fermi_level_with_spin_orbit_per_eV_per_atom": 0.49, "dimensions_of_bonding": 3, "is_polar": false, "nearest_neighbours_Å": {"Ni–Sb": 2.55, "Ag–Sb": 2.75}, "neighbours": {"Ni": "6 Sb (2 at 2.55, 2 at 2.58 and 2 at 2.62 Å) [octahedron, angles 83 to 97°]", "Ag": "6 Sb (2 at 2.75, 2 at 2.81 and 2 at 2.83 Å) [octahedron, angles 79 to 101°]", "Sb1": "2 Ag at 2.75 Å and 2 Sb at 2.91 Å", "Sb2": "2 Ni at 2.62 Å (127° apart) and 2 Sb at 2.91 Å", "Sb3": "1 Ni at 2.55 Å, 1 Ag at 2.83 Å and 2 Sb at 2.92 Å", "Sb4": "1 Ni at 2.58 Å, 1 Ag at 2.81 Å and 2 Sb at 2.91 and 2.94 Å"}, "lowest_mixture_of_other_formulas": [{"formula": "Sb", "share_of_atoms": 0.5}, {"formula": "NiSb2", "space_group": "Pnnm", "share_of_atoms": 0.375, "formation_energy_eV_per_atom": -0.207, "structure_is_from": "the Materials Project"}, {"formula": "Ag", "share_of_atoms": 0.125}], "energy_above_that_mixture_meV_per_atom": 89}, "structure": {"cell": {"a": 13.278, "b": 9.378, "c": 9.488, "beta": 134.38}, "sites": [["Ni", "4e", 0.25, 0.25, 0], ["Ag", "4f", 0.25, 0.25, 0.5], ["Sb", "4i", 0.1391, 0, 0.2888], ["Sb", "4i", 0.1677, 0, 0.0109], ["Sb", "8j", 0.0146, 0.3444, 0.861], ["Sb", "8j", 0.1539, 0.1552, 0.6697]], "relaxed_in": "r²SCAN+rVV10", "before_relaxation": {"source": "a calculated one from the Alexandria database", "space_group": "C2/m", "cell": {"a": 13.435, "b": 9.465, "c": 9.615, "beta": 134.22}, "sites": [["Ni", "4e", 0.25, 0.25, 0], ["Ag", "4f", 0.25, 0.25, 0.5], ["Sb", "4i", 0.1376, 0, 0.2872], ["Sb", "4i", 0.169, 0, 0.0109], ["Sb", "8j", 0.0147, 0.343, 0.8611], ["Sb", "8j", 0.1547, 0.1558, 0.671]]}}, "notes_on_the_results": {"notes": ["No lower state came from starting with parallel or opposed spins."], "on_the_method": {"known_error": "On compounds with a large volume per atom in our tests, it missed measured formation enthalpies by 0.06 eV per atom and volumes by 1.7% on average. Its competing phases and elements may have used any of our builds. Put on one zero, their energies agreed within 0.13 meV per atom in nine of ten, but about one magnetic run in fifty ended in another state."}}, "run_times": {"relaxation_and_ground_state": ["The learned potential PET-OMat, first guess at the structure, which DFT may not use (16 atoms): 9 s on 4 vCPUs (AMD EPYC).", "r²SCAN+rVV10 single point, 12 runs: from 11 s (16 atoms, 72 k-points, light settings) to 51 s (32 atoms, 50 k-points, spin-polarised, light settings) on 16 vCPUs, summing to 5.5 min.", "r²SCAN+rVV10 relaxation, 2 runs (16 atoms, 5 steps): 39 s (105 k-points) and 65 s (6×6×6 k-mesh) on 16 vCPUs (Intel Xeon).", "r²SCAN+rVV10 single point with band energies (16 atoms, 105 k-points, bands at 171 k-points): 43 s on 16 vCPUs (Intel Xeon).", "r²SCAN+rVV10 single point with density of states (16 atoms, 45 k-points, 360-point k-mesh for the density of states): 15 s on 16 vCPUs (AMD EPYC).", "r²SCAN+rVV10+SOC single point with density of states (16 atoms, 45 k-points, 360-point k-mesh for the density of states): 2.0 min on 16 vCPUs (Intel Xeon).", "Together these used 2.7 vCPU-hours."]}}